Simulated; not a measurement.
{"formula": "C8H24Cl2CuN4O8", "space_group": "P-1", "property": "Bader charges", "method": {"name": "r²SCAN+rVV10, with Bader's analysis of the density", "program": "our DFT code", "known_error": "In our tests on over 100 crystals, our DFT code's and VASP's mean charges of an element differed by 0.01 e in the median, and by about 0.3 e at most, in perchlorates, where our DFT code's match a calculation with all the electrons."}, "notes": ["Sites are numbered by element in the order of the structure's list, and are given only where an element's atoms differ by 0.05 e or more.", "A Bader charge is not an oxidation state: in a salt it's usually smaller, and in an alloy it also counts how the atoms share the space.", "Our own script averages the atoms' charges, and gives any maximum of the density on a bond between two like atoms of a non-metal or metalloid to those atoms.", "The remaining notes are on the crystal's structure and ground state.", "Without a U, the gap in r²SCAN+rVV10 of a compound with moments on an open d shell can be several times too narrow.", "r²SCAN+rVV10 can choose the wrong magnetic order, or give one to a crystal that really has none."], "caution": "The crystal's structure or ground state is in some doubt; see the notes after the results.", "values": {"mean_charges_e": {"N": -1.1, "H": 0.12, "Cu": 1.05, "C": 0.3, "O": -1.06, "Cl": 3.3}, "charges_of_unlike_sites_e": {"N1": -1.07, "N2": -1.13, "H1": 0.05, "H2": 0.05, "H3": 0.03, "H4": 0.07, "H5": 0.05, "H6": 0.45, "H7": 0.05, "H8": 0.03, "H9": 0.45, "H10": 0.05, "H11": 0.05, "H12": 0.05, "C1": 0.3, "C2": 0.34, "C3": 0.28, "C4": 0.28}, "mean_basin_volumes_Å3": {"N": 10.0, "H": 5.6, "Cu": 10.6, "C": 8.1, "O": 16.3, "Cl": 5.4}}, "structure": {"cell": {"a": 7.574, "b": 7.824, "c": 8.061, "alpha": 117.41, "beta": 95.97, "gamma": 104.49}, "sites": [["N", "2i", 0.1455, 0.2204, 0.2882], ["N", "2i", 0.2089, 0.0811, 0.8953], ["H", "2i", 0.0505, 0.3211, 0.5448], ["H", "2i", 0.0778, 0.672, 0.6487], ["H", "2i", 0.0893, 0.0606, 0.6404], ["H", "2i", 0.1648, 0.4768, 0.2561], ["H", "2i", 0.2004, -0.0084, 0.3349], ["H", "2i", 0.2555, 0.2337, 0.9424], ["H", "2i", 0.271, 0.9546, 0.6209], ["H", "2i", 0.3082, 0.532, 0.4774], ["H", "2i", 0.3205, 0.048, 0.9396], ["H", "2i", 0.3358, 0.2483, 0.5188], ["H", "2i", 0.3744, 0.4132, 0.2585], ["H", "2i", 0.3871, 0.1348, 0.2888], ["Cu", "1a", 0, 0, 0], ["C", "2i", 0.0083, 0.761, 0.6122], ["C", "2i", 0.1499, 0.9694, 0.6822], ["C", "2i", 0.2542, 0.4232, 0.3215], ["C", "2i", 0.2746, 0.1441, 0.3631], ["O", "2i", 0.1139, 0.7109, 0.997], ["O", "2i", 0.2467, 0.4481, 0.8641], ["O", "2i", 0.3856, 0.764, 0.8816], ["O", "2i", 0.4071, 0.7456, 0.1684], ["Cl", "2i", 0.2886, 0.6668, 0.9795]], "relaxed_in": "r²SCAN+rVV10", "starting_structure": "a measured one from the Crystallography Open Database"}, "ground_state": {"method": "r²SCAN+rVV10", "program": "our DFT code", "energy_above_hull_meV_per_atom": 528, "magnetic_order": "ferromagnetic", "kind_of_order_is_decided_in_this_method": false}, "notes_on_the_results": {"notes": ["The remaining notes are on the crystal's structure and ground state.", "Its volume ends 9% smaller than in the measured structure from which it began. The calculation leaves out thermal and zero-point expansion.", "The magnetic order is undecided, since the lowest states are too close to rank with confidence. The spins lie 7.6 Å or more apart and hardly couple, so they would be paramagnetic at all but the lowest temperatures."]}, "run_times": {"this_property": ["Our DFT code, r²SCAN+rVV10 single point with Bader charges (47 atoms, 100 k-points, spin-polarised): 86 s on 16 vCPUs (AMD EPYC)."]}}